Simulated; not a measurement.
{"material": "amorphous Pr₀.₆Ge₀.₄O₁.₇ on GaN", "family": "amorphous insulators on GaN and silicon carbide", "design": {"channel": "GaN", "host": "Pr", "guest": "Ge", "share": 0.4, "nitrogen": 0}, "what": "one periodic stack of amorphous Pr₀.₆Ge₀.₄O₁.₇ and GaN(0001), with two interfaces", "formula": "Ga120Pr24Ge16H18N120O77", "method": "Quenched from the melt with the learned potential PET-MAD, and partly relaxed in r²SCAN (our DFT code) with the channel's inner planes held. The barriers use this stack's line-up, HSE06 edges for the channel, and dielectric-dependent PBE0 edges for the vibrating glass. The channel is two mirrored halves, whose backs are capped with hydrogen and face each other across a gap.", "check_against_measurements": {"summary": "Barriers for holes were compared with 18 photoemission values from three groups, mostly of simple oxides on GaN. A change of insulator within one group's values was 0.63 eV off, against 1.03 eV for predicting no change, but among the metal oxides alone it was hardly better than predicting no change. Barriers for electrons failed the same check (1.6 eV off, no better than no change), and oxynitrides, the interface's own dipole and the other properties are unchecked.", "properties": {"barrier for holes": {"bar": "missed, with an error in a change of 0.63 eV, where 0.5 was allowed and predicting no change gives 1.03", "least_change_taken_as_resolved": "0.65 eV"}}, "failed": {"barrier for electrons": "an error in a change of 1.63 eV, against a bar of 0.50 and 1.60 for predicting no change"}}, "known_limit": "Against 12 measured cases on GaN and SiC, ten of this method's conduction edges were within about 0.8 eV, as often high as low. MgO's was about 3 eV too low, and that of an oxide of Al and Ti 1.5 eV too high. So a change in the barrier for electrons between insulators was no better than predicting none. Where our DFT code holds a lanthanide's 4f shell in the core, it uses pslibrary's PAW files with an added f projector. That projector was set by agreement with VASP, so a repeat in VASP isn't wholly independent.", "caveats": ["The learned potential treated Pr as La. DFT has Pr with its 4f shell in the core, so the edges leave out any 4f levels.", "By our own rule, a cell is partly crystallised if its cations' strongest Bragg peak is over half a perfect crystal's. Glassy ones have 0.15 to 0.4 of it, and some lie between.", "The hybrid's gaps of these glasses can miss those of real films by about 2 eV either way. Silica's is 9.9 eV against a measured 8.9 (Afanas'ev and Stesmans, 2000), and MgO's barriers on GaN are 2.3 eV for holes and 0.1 for electrons, against a measured 1.2 and 2.8 (Supardan and colleagues, 2019)."], "quench_ps": 13.8, "partly_crystallised": false, "strongest_bragg_peak_of_the_cations": 0.24, "barriers_ev": {"electrons": 1.607, "holes": 0.736}, "r2scan_gap_at_one_k_point_ev": 2.261, "largest_force_left_ev_angstrom": 0.475, "structure_from_learned_potential": {"lattice_angstrom": [[9.567, 5.524, 0.0], [-9.567, 5.524, 0.0], [0.0, 0.0, 46.949]], "sites_fractional": [["Ga", 0.9905, 0.494, 0.6001], ["Ga", 0.1642, 0.8355, 0.597], ["Ga", 0.0043, 0.9996, 0.5976], ["Ga", 0.1696, 0.3395, 0.5991], ["Ga", 0.3362, 0.667, 0.598], ["Ga", 0.3292, 0.1639, 0.5975], ["Ga", 0.5017, 0.5025, 0.5979], ["Ga", 0.6654, 0.8344, 0.5888], ["Ga", 0.4979, 0.0027, 0.5983], ["Ga", 0.6601, 0.3319, 0.595], ["Ga", 0.8317, 0.67, 0.598], ["Ga", 0.8318, 0.1658, 0.5956], ["N", 0.1633, 0.6626, 0.5866], ["N", 0.3311, 0.9987, 0.5832], ["N", 0.1642, 0.171, 0.5844], ["N", 0.3349, 0.5017, 0.584], ["N", 0.4983, 0.8349, 0.5833], ["N", 0.4956, 0.3339, 0.5833], ["N", 0.6667, 0.6679, 0.5829], ["N", 0.8357, 0.0006, 0.5839], ["N", 0.6651, 0.1656, 0.583], ["N", 0.8304, 0.5022, 0.5845], ["N", 0.9977, 0.8323, 0.5829], ["N", 0.0004, 0.3344, 0.5846], ["Ga", 0.1656, 0.6656, 0.5434], ["Ga", 0.333, 0.0001, 0.5422], ["Ga", 0.1669, 0.168, 0.5427], ["Ga", 0.3334, 0.4997, 0.5425], ["Ga", 0.4974, 0.8336, 0.5413], ["Ga", 0.4988, 0.333, 0.542], ["Ga", 0.6667, 0.6644, 0.5411], ["Ga", 0.8361, 0.0021, 0.5412], ["Ga", 0.6659, 0.166, 0.5418], ["Ga", 0.8338, 0.5006, 0.5425], ["Ga", 0.9998, 0.8332, 0.542], ["Ga", 0.0013, 0.3346, 0.5427], ["N", 0.0, 0.5, 0.5287], ["N", 0.1667, 0.8333, 0.5287], ["N", 0.0, 0.0, 0.5287], ["N", 0.1667, 0.3333, 0.5287], ["N", 0.3333, 0.6667, 0.5287], ["N", 0.3333, 0.1667, 0.5287], ["N", 0.5, 0.5, 0.5287], ["N", 0.6667, 0.8333, 0.5287], ["N", 0.5, 0.0, 0.5287], ["N", 0.6667, 0.3333, 0.5287], ["N", 0.8333, 0.6667, 0.5287], ["N", 0.8333, 0.1667, 0.5287], ["Ga", 0.0, 0.5, 0.487], ["Ga", 0.1667, 0.8333, 0.487], ["Ga", 0.0, 0.0, 0.487], ["Ga", 0.1667, 0.3333, 0.487], ["Ga", 0.3333, 0.6667, 0.487], ["Ga", 0.3333, 0.1667, 0.487], ["Ga", 0.5, 0.5, 0.487], ["Ga", 0.6667, 0.8333, 0.487], ["Ga", 0.5, 0.0, 0.487], ["Ga", 0.6667, 0.3333, 0.487], ["Ga", 0.8333, 0.6667, 0.487], ["Ga", 0.8333, 0.1667, 0.487], ["N", 0.1667, 0.6667, 0.4733], ["N", 0.3333, 1.0, 0.4733], ["N", 0.1667, 0.1667, 0.4733], ["N", 0.3333, 0.5, 0.4733], ["N", 0.5, 0.8333, 0.4733], ["N", 0.5, 0.3333, 0.4733], ["N", 0.6667, 0.6667, 0.4733], ["N", 0.8333, 1.0, 0.4733], ["N", 0.6667, 0.1667, 0.4733], ["N", 0.8333, 0.5, 0.4733], ["N", 0.0, 0.8333, 0.4733], ["N", 1.0, 0.3333, 0.4733], ["Ga", 0.1667, 0.6667, 0.4317], ["Ga", 0.3333, 1.0, 0.4317], ["Ga", 0.1667, 0.1667, 0.4317], ["Ga", 0.3333, 0.5, 0.4317], ["Ga", 0.5, 0.8333, 0.4317], ["Ga", 0.5, 0.3333, 0.4317], ["Ga", 0.6667, 0.6667, 0.4317], ["Ga", 0.8333, 1.0, 0.4317], ["Ga", 0.6667, 0.1667, 0.4317], ["Ga", 0.8333, 0.5, 0.4317], ["Ga", 0.0, 0.8333, 0.4317], ["Ga", 1.0, 0.3333, 0.4317], ["N", 0.0, 0.5, 0.418], ["N", 0.1667, 0.8333, 0.418], ["N", 0.0, 0.0, 0.418], ["N", 0.1667, 0.3333, 0.418], ["N", 0.3333, 0.6667, 0.418], ["N", 0.3333, 0.1667, 0.418], ["N", 0.5, 0.5, 0.418], ["N", 0.6667, 0.8333, 0.418], ["N", 0.5, 0.0, 0.418], ["N", 0.6667, 0.3333, 0.418], ["N", 0.8333, 0.6667, 0.418], ["N", 0.8333, 0.1667, 0.418], ["Ga", 0.0, 0.5, 0.3763], ["Ga", 0.1667, 0.8333, 0.3763], ["Ga", 0.0, 0.0, 0.3763], ["Ga", 0.1667, 0.3333, 0.3763], ["Ga", 0.3333, 0.6667, 0.3763], ["Ga", 0.3333, 0.1667, 0.3763], ["Ga", 0.5, 0.5, 0.3763], ["Ga", 0.6667, 0.8333, 0.3763], ["Ga", 0.5, 0.0, 0.3763], ["Ga", 0.6667, 0.3333, 0.3763], ["Ga", 0.8333, 0.6667, 0.3763], ["Ga", 0.8333, 0.1667, 0.3763], ["N", 0.1667, 0.6667, 0.3627], ["N", 0.3333, 1.0, 0.3627], ["N", 0.1667, 0.1667, 0.3627], ["N", 0.3333, 0.5, 0.3627], ["N", 0.5, 0.8333, 0.3627], ["N", 0.5, 0.3333, 0.3627], ["N", 0.6667, 0.6667, 0.3627], ["N", 0.8333, 1.0, 0.3627], ["N", 0.6667, 0.1667, 0.3627], ["N", 0.8333, 0.5, 0.3627], ["N", 0.0, 0.8333, 0.3627], ["N", 1.0, 0.3333, 0.3627], ["H", 0.3333, 1.0, 0.341], ["H", 0.1667, 0.1667, 0.341], ["H", 0.3333, 0.5, 0.341], ["H", 0.5, 0.8333, 0.341], ["H", 0.6667, 0.6667, 0.341], ["H", 0.6667, 0.1667, 0.341], ["H", 0.8333, 0.5, 0.341], ["H", 0.0, 0.8333, 0.341], ["H", 1.0, 0.3333, 0.341], ["Ga", 0.0144, 0.5006, 0.9985], ["Ga", 0.1664, 0.8328, 0.997], ["Ga", 0.0043, 0.0061, 0.9993], ["Ga", 0.1711, 0.3359, 0.0015], ["Ga", 0.344, 0.6699, 0.0009], ["Ga", 0.3347, 0.1662, 0.0015], ["Ga", 0.4993, 0.4899, 0.0019], ["Ga", 0.6719, 0.8315, 0.0007], ["Ga", 0.5045, 0.998, 0.0002], ["Ga", 0.6646, 0.3252, 0.0023], ["Ga", 0.8371, 0.658, 0.9992], ["Ga", 0.8326, 0.1676, 0.0017], ["N", 0.1731, 0.6709, 0.0121], ["N", 0.3315, 0.9963, 0.0122], ["N", 0.1694, 0.1681, 0.0142], ["N", 0.3375, 0.5001, 0.0146], ["N", 0.507, 0.833, 0.0146], ["N", 0.5004, 0.3272, 0.0157], ["N", 0.6704, 0.6598, 0.0128], ["N", 0.8378, 0.0011, 0.0137], ["N", 0.6653, 0.162, 0.0156], ["N", 0.8402, 0.4929, 0.0127], ["N", 0.0003, 0.8337, 0.0113], ["N", 0.0046, 0.3342, 0.014], ["Ga", 0.1674, 0.6676, 0.0547], ["Ga", 0.333, 0.999, 0.0547], ["Ga", 0.1668, 0.1668, 0.0557], ["Ga", 0.3339, 0.5001, 0.0559], ["Ga", 0.5011, 0.8336, 0.0557], ["Ga", 0.4999, 0.3324, 0.0565], ["Ga", 0.6674, 0.6659, 0.0551], ["Ga", 0.8341, 0.0002, 0.0553], ["Ga", 0.6661, 0.1656, 0.0562], ["Ga", 0.8345, 0.4989, 0.055], ["Ga", 0.0004, 0.8337, 0.0544], ["Ga", 0.0005, 0.3339, 0.0556], ["N", 0.0, 0.5, 0.069], ["N", 0.1667, 0.8333, 0.069], ["N", 0.0, 0.0, 0.069], ["N", 0.1667, 0.3333, 0.069], ["N", 0.3333, 0.6667, 0.069], ["N", 0.3333, 0.1667, 0.069], ["N", 0.5, 0.5, 0.069], ["N", 0.6667, 0.8333, 0.069], ["N", 0.5, 0.0, 0.069], ["N", 0.6667, 0.3333, 0.069], ["N", 0.8333, 0.6667, 0.069], ["N", 0.8333, 0.1667, 0.069], ["Ga", 0.0, 0.5, 0.1106], ["Ga", 0.1667, 0.8333, 0.1106], ["Ga", 0.0, 0.0, 0.1106], ["Ga", 0.1667, 0.3333, 0.1106], ["Ga", 0.3333, 0.6667, 0.1106], ["Ga", 0.3333, 0.1667, 0.1106], ["Ga", 0.5, 0.5, 0.1106], ["Ga", 0.6667, 0.8333, 0.1106], ["Ga", 0.5, 0.0, 0.1106], ["Ga", 0.6667, 0.3333, 0.1106], ["Ga", 0.8333, 0.6667, 0.1106], ["Ga", 0.8333, 0.1667, 0.1106], ["N", 0.1667, 0.6667, 0.1243], ["N", 0.3333, 1.0, 0.1243], ["N", 0.1667, 0.1667, 0.1243], ["N", 0.3333, 0.5, 0.1243], ["N", 0.5, 0.8333, 0.1243], ["N", 0.5, 0.3333, 0.1243], ["N", 0.6667, 0.6667, 0.1243], ["N", 0.8333, 1.0, 0.1243], ["N", 0.6667, 0.1667, 0.1243], ["N", 0.8333, 0.5, 0.1243], ["N", 0.0, 0.8333, 0.1243], ["N", 1.0, 0.3333, 0.1243], ["Ga", 0.1667, 0.6667, 0.166], ["Ga", 0.3333, 1.0, 0.166], ["Ga", 0.1667, 0.1667, 0.166], ["Ga", 0.3333, 0.5, 0.166], ["Ga", 0.5, 0.8333, 0.166], ["Ga", 0.5, 0.3333, 0.166], ["Ga", 0.6667, 0.6667, 0.166], ["Ga", 0.8333, 1.0, 0.166], ["Ga", 0.6667, 0.1667, 0.166], ["Ga", 0.8333, 0.5, 0.166], ["Ga", 0.0, 0.8333, 0.166], ["Ga", 1.0, 0.3333, 0.166], ["N", 0.0, 0.5, 0.1796], ["N", 0.1667, 0.8333, 0.1796], ["N", 0.0, 0.0, 0.1796], ["N", 0.1667, 0.3333, 0.1796], ["N", 0.3333, 0.6667, 0.1796], ["N", 0.3333, 0.1667, 0.1796], ["N", 0.5, 0.5, 0.1796], ["N", 0.6667, 0.8333, 0.1796], ["N", 0.5, 0.0, 0.1796], ["N", 0.6667, 0.3333, 0.1796], ["N", 0.8333, 0.6667, 0.1796], ["N", 0.8333, 0.1667, 0.1796], ["Ga", 0.0, 0.5, 0.2213], ["Ga", 0.1667, 0.8333, 0.2213], ["Ga", 0.0, 0.0, 0.2213], ["Ga", 0.1667, 0.3333, 0.2213], ["Ga", 0.3333, 0.6667, 0.2213], ["Ga", 0.3333, 0.1667, 0.2213], ["Ga", 0.5, 0.5, 0.2213], ["Ga", 0.6667, 0.8333, 0.2213], ["Ga", 0.5, 0.0, 0.2213], ["Ga", 0.6667, 0.3333, 0.2213], ["Ga", 0.8333, 0.6667, 0.2213], ["Ga", 0.8333, 0.1667, 0.2213], ["N", 0.1667, 0.6667, 0.2349], ["N", 0.3333, 1.0, 0.2349], ["N", 0.1667, 0.1667, 0.2349], ["N", 0.3333, 0.5, 0.2349], ["N", 0.5, 0.8333, 0.2349], ["N", 0.5, 0.3333, 0.2349], ["N", 0.6667, 0.6667, 0.2349], ["N", 0.8333, 1.0, 0.2349], ["N", 0.6667, 0.1667, 0.2349], ["N", 0.8333, 0.5, 0.2349], ["N", 0.0, 0.8333, 0.2349], ["N", 1.0, 0.3333, 0.2349], ["H", 0.3333, 1.0, 0.2566], ["H", 0.1667, 0.1667, 0.2566], ["H", 0.3333, 0.5, 0.2566], ["H", 0.5, 0.8333, 0.2566], ["H", 0.6667, 0.6667, 0.2566], ["H", 0.6667, 0.1667, 0.2566], ["H", 0.8333, 0.5, 0.2566], ["H", 0.0, 0.8333, 0.2566], ["H", 1.0, 0.3333, 0.2566], ["O", 0.9769, 0.6093, 0.9064], ["Pr", 0.6481, 0.6988, 0.673], ["Pr", 0.9889, 0.2378, 0.8701], ["Pr", 0.6815, 0.8362, 0.85], ["Pr", 0.6263, 0.1878, 0.7368], ["O", 0.2237, 0.6151, 0.6827], ["O", 0.769, 0.6754, 0.7606], ["O", 0.6045, 0.6546, 0.8839], ["O", 0.0613, 0.33, 0.6976], ["O", 0.2603, 0.1691, 0.7496], ["O", 0.3689, 0.0145, 0.7661], ["Pr", 0.5515, 0.3601, 0.8051], ["O", 0.0903, 0.8818, 0.7734], ["O", 0.6277, 0.2893, 0.9636], ["Pr", 0.2444, 0.3837, 0.7274], ["Ge", 0.1285, 0.6355, 0.8841], ["Ge", 0.6435, 0.529, 0.7401], ["O", 0.595, 0.7497, 0.7263], ["O", 0.4334, 0.7037, 0.8416], ["Pr", 0.3798, 0.5033, 0.8671], ["O", 0.4879, 0.073, 0.8595], ["O", 0.8887, 0.7674, 0.857], ["O", 0.8607, 0.615, 0.961], ["O", 0.1305, 0.4874, 0.8699], ["O", 0.3642, 0.765, 0.7866], ["Ge", 0.2829, 0.1077, 0.7161], ["O", 0.7635, 0.2776, 0.6854], ["O", 0.9405, 0.2513, 0.9142], ["O", 0.8961, 0.7969, 0.9192], ["O", 0.3879, 0.4965, 0.6842], ["O", 0.1867, 0.3497, 0.9611], ["Pr", 0.2751, 0.7962, 0.7456], ["O", 0.4565, 0.1873, 0.7052], ["Pr", 0.5459, 0.6989, 0.781], ["O", 0.4753, 0.4907, 0.7498], ["O", 0.3322, 0.1211, 0.8125], ["O", 0.7602, 0.4796, 0.8251], ["O", 0.3683, 0.6599, 0.9621], ["O", 0.2067, 0.1826, 0.6949], ["O", 0.1465, 0.8279, 0.9553], ["Ge", 0.5099, 0.3135, 0.9423], ["O", 0.4929, 0.9763, 0.9623], ["Pr", 0.3298, 0.8658, 0.6676], ["Ge", 0.1833, 0.201, 0.9447], ["Ge", 0.635, 0.9169, 0.7163], ["O", 0.644, 0.3051, 0.6343], ["O", 0.1463, 0.7211, 0.8522], ["O", 0.6603, 0.9217, 0.8019], ["Pr", 0.4555, 0.319, 0.6638], ["O", 0.1486, 0.9274, 0.891], ["O", 0.6953, 0.8298, 0.9623], ["Pr", 0.8357, 0.3617, 0.934], ["Pr", 0.3844, 0.9397, 0.9245], ["O", 0.7413, 0.0463, 0.7409], ["O", 0.7524, 0.3059, 0.8838], ["Ge", 0.9877, 0.8229, 0.6545], ["O", 0.532, 0.5241, 0.6361], ["O", 0.1044, 0.1232, 0.7927], ["O", 0.2062, 0.928, 0.7123], ["O", 0.6688, 0.6711, 0.8162], ["Ge", 0.2296, 0.0541, 0.7805], ["Pr", 0.7226, 0.5126, 0.8729], ["Ge", 0.7774, 0.2837, 0.6487], ["Pr", 0.8954, 0.7005, 0.8075], ["O", 0.703, 0.5649, 0.7048], ["O", 0.1775, 0.5213, 0.7559], ["O", 0.8205, 0.1846, 0.9638], ["O", 0.1795, 0.3702, 0.6393], ["O", 0.8203, 0.1603, 0.6354], ["O", 0.9355, 0.4458, 0.6389], ["O", 0.6252, 0.0081, 0.9018], ["Pr", 0.8192, 0.0246, 0.9332], ["O", 0.1413, 0.8367, 0.636], ["O", 0.481, 0.9814, 0.6361], ["O", 0.045, 0.3206, 0.8144], ["O", 0.7524, 0.1009, 0.8477], ["O", 0.6389, 0.1757, 0.7905], ["O", 0.3697, 0.6728, 0.6372], ["Pr", 0.9537, 0.7944, 0.7257], ["O", 0.4939, 0.4495, 0.9633], ["O", 0.0026, 0.985, 0.6365], ["O", 0.2442, 0.6853, 0.9133], ["O", 0.6498, 0.3896, 0.7559], ["Ge", 0.0075, 0.4962, 0.761], ["O", 0.0171, 0.5802, 0.7929], ["Pr", 0.3221, 0.1493, 0.8718], ["O", 0.3301, 0.5053, 0.916], ["Ge", 0.2812, 0.5237, 0.6601], ["O", 0.0317, 0.056, 0.9598], ["O", 0.9051, 0.9918, 0.8829], ["O", 0.8286, 0.7001, 0.6369], ["Ge", 0.1803, 0.2764, 0.8131], ["O", 0.0114, 0.7169, 0.6812], ["Ge", 0.6537, 0.1293, 0.8743], ["Pr", 0.982, 0.4949, 0.6916], ["O", 0.4965, 0.3757, 0.8547], ["O", 0.477, 0.9246, 0.715], ["O", 0.068, 0.5091, 0.9574], ["Ge", 0.9884, 0.7242, 0.9368], ["O", 0.3228, 0.1603, 0.6355], ["O", 0.8832, 0.3289, 0.7521], ["O", 0.3351, 0.4346, 0.8065], ["O", 0.1924, 0.2467, 0.8498], ["Ge", 0.9754, 0.8801, 0.8857], ["Pr", 0.5754, 0.6378, 0.9333], ["Pr", 0.4704, 0.9796, 0.8117], ["O", 0.325, 0.1843, 0.9608], ["Ge", 0.2299, 0.5375, 0.9409], ["O", 0.7043, 0.9412, 0.6819], ["Pr", 0.829, 0.1447, 0.7897], ["Pr", 0.9657, 0.121, 0.6728], ["O", 0.9089, 0.8773, 0.6838], ["Pr", 0.2038, 0.5882, 0.8188], ["O", 0.1923, 0.2064, 0.9084], ["O", 0.4523, 0.1809, 0.9153], ["O", 0.6277, 0.4527, 0.9191], ["O", 0.0144, 0.6203, 0.7355]]}, "structure_after_r2scan": {"lattice_angstrom": [[9.567, 5.524, 0.0], [-9.567, 5.524, 0.0], [0.0, 0.0, 46.949]], "sites_fractional": [["Ga", 0.9909, 0.4948, 0.6007], ["Ga", 0.1647, 0.8368, 0.5972], ["Ga", 0.005, 0.0018, 0.5977], ["Ga", 0.1709, 0.3407, 0.5997], ["Ga", 0.3365, 0.6676, 0.5982], ["Ga", 0.3293, 0.1635, 0.5979], ["Ga", 0.5025, 0.503, 0.5978], ["Ga", 0.665, 0.8347, 0.5897], ["Ga", 0.4981, 0.0028, 0.599], ["Ga", 0.6601, 0.3328, 0.596], ["Ga", 0.8326, 0.672, 0.5983], ["Ga", 0.8321, 0.1665, 0.597], ["N", 0.1631, 0.6633, 0.5867], ["N", 0.3319, 0.9992, 0.5832], ["N", 0.1653, 0.1725, 0.5843], ["N", 0.3354, 0.5022, 0.584], ["N", 0.4982, 0.8351, 0.5833], ["N", 0.4961, 0.3338, 0.5834], ["N", 0.6676, 0.6691, 0.5828], ["N", 0.8351, 0.0017, 0.5842], ["N", 0.6664, 0.1673, 0.5836], ["N", 0.8307, 0.5032, 0.5849], ["N", 0.9984, 0.8341, 0.5829], ["N", 0.0007, 0.3351, 0.5851], ["Ga", 0.1655, 0.6657, 0.5436], ["Ga", 0.3332, 0.0002, 0.5424], ["Ga", 0.1672, 0.1684, 0.5429], ["Ga", 0.3333, 0.4997, 0.5427], ["Ga", 0.4975, 0.8337, 0.5416], ["Ga", 0.4989, 0.3329, 0.5423], ["Ga", 0.6669, 0.6649, 0.5413], ["Ga", 0.8359, 0.0022, 0.5417], ["Ga", 0.666, 0.1662, 0.5424], ["Ga", 0.8337, 0.5007, 0.543], ["Ga", 0.9999, 0.8334, 0.5421], ["Ga", 0.0012, 0.3345, 0.5431], ["N", 0.0, 0.5, 0.5287], ["N", 0.1667, 0.8333, 0.5287], ["N", 0.0, 0.0, 0.5287], ["N", 0.1667, 0.3333, 0.5287], ["N", 0.3333, 0.6667, 0.5287], ["N", 0.3333, 0.1667, 0.5287], ["N", 0.5, 0.5, 0.5287], ["N", 0.6667, 0.8333, 0.5287], ["N", 0.5, 0.0, 0.5287], ["N", 0.6667, 0.3333, 0.5287], ["N", 0.8333, 0.6667, 0.5287], ["N", 0.8333, 0.1667, 0.5287], ["Ga", 0.0, 0.5, 0.487], ["Ga", 0.1667, 0.8333, 0.487], ["Ga", 0.0, 0.0, 0.487], ["Ga", 0.1667, 0.3333, 0.487], ["Ga", 0.3333, 0.6667, 0.487], ["Ga", 0.3333, 0.1667, 0.487], ["Ga", 0.5, 0.5, 0.487], ["Ga", 0.6667, 0.8333, 0.487], ["Ga", 0.5, 0.0, 0.487], ["Ga", 0.6667, 0.3333, 0.487], ["Ga", 0.8333, 0.6667, 0.487], ["Ga", 0.8333, 0.1667, 0.487], ["N", 0.1667, 0.6667, 0.4733], ["N", 0.3333, 1.0, 0.4733], ["N", 0.1667, 0.1667, 0.4733], ["N", 0.3333, 0.5, 0.4733], ["N", 0.5, 0.8333, 0.4733], ["N", 0.5, 0.3333, 0.4733], ["N", 0.6667, 0.6667, 0.4733], ["N", 0.8333, 1.0, 0.4733], ["N", 0.6667, 0.1667, 0.4733], ["N", 0.8333, 0.5, 0.4733], ["N", 0.0, 0.8333, 0.4733], ["N", 1.0, 0.3333, 0.4733], ["Ga", 0.1667, 0.6667, 0.4317], ["Ga", 0.3333, 1.0, 0.4317], ["Ga", 0.1667, 0.1667, 0.4317], ["Ga", 0.3333, 0.5, 0.4317], ["Ga", 0.5, 0.8333, 0.4317], ["Ga", 0.5, 0.3333, 0.4317], ["Ga", 0.6667, 0.6667, 0.4317], ["Ga", 0.8333, 1.0, 0.4317], ["Ga", 0.6667, 0.1667, 0.4317], ["Ga", 0.8333, 0.5, 0.4317], ["Ga", 0.0, 0.8333, 0.4317], ["Ga", 1.0, 0.3333, 0.4317], ["N", 0.0, 0.5, 0.418], ["N", 0.1667, 0.8333, 0.418], ["N", 0.0, 0.0, 0.418], ["N", 0.1667, 0.3333, 0.418], ["N", 0.3333, 0.6667, 0.418], ["N", 0.3333, 0.1667, 0.418], ["N", 0.5, 0.5, 0.418], ["N", 0.6667, 0.8333, 0.418], ["N", 0.5, 0.0, 0.418], ["N", 0.6667, 0.3333, 0.418], ["N", 0.8333, 0.6667, 0.418], ["N", 0.8333, 0.1667, 0.418], ["Ga", 0.0, 0.5, 0.3763], ["Ga", 0.1667, 0.8333, 0.3763], ["Ga", 0.0, 0.0, 0.3763], ["Ga", 0.1667, 0.3333, 0.3763], ["Ga", 0.3333, 0.6667, 0.3763], ["Ga", 0.3333, 0.1667, 0.3763], ["Ga", 0.5, 0.5, 0.3763], ["Ga", 0.6667, 0.8333, 0.3763], ["Ga", 0.5, 0.0, 0.3763], ["Ga", 0.6667, 0.3333, 0.3763], ["Ga", 0.8333, 0.6667, 0.3763], ["Ga", 0.8333, 0.1667, 0.3763], ["N", 0.1667, 0.6667, 0.3627], ["N", 0.3333, 1.0, 0.3627], ["N", 0.1667, 0.1667, 0.3627], ["N", 0.3333, 0.5, 0.3627], ["N", 0.5, 0.8333, 0.3627], ["N", 0.5, 0.3333, 0.3627], ["N", 0.6667, 0.6667, 0.3627], ["N", 0.8333, 1.0, 0.3627], ["N", 0.6667, 0.1667, 0.3627], ["N", 0.8333, 0.5, 0.3627], ["N", 0.0, 0.8333, 0.3627], ["N", 1.0, 0.3333, 0.3627], ["H", 0.3333, 1.0, 0.341], ["H", 0.1667, 0.1667, 0.341], ["H", 0.3333, 0.5, 0.341], ["H", 0.5, 0.8333, 0.341], ["H", 0.6667, 0.6667, 0.341], ["H", 0.6667, 0.1667, 0.341], ["H", 0.8333, 0.5, 0.341], ["H", 0.0, 0.8333, 0.341], ["H", 1.0, 0.3333, 0.341], ["Ga", 0.0125, 0.5014, 0.9981], ["Ga", 0.1666, 0.8347, 0.9965], ["Ga", 0.003, 0.007, 0.9991], ["Ga", 0.1699, 0.337, 0.0012], ["Ga", 0.3429, 0.6711, 0.0005], ["Ga", 0.3331, 0.167, 0.0013], ["Ga", 0.498, 0.4912, 0.0018], ["Ga", 0.6707, 0.8329, 0.9996], ["Ga", 0.5013, 0.9983, 0.9999], ["Ga", 0.6626, 0.3254, 0.0019], ["Ga", 0.8361, 0.6591, 0.999], ["Ga", 0.831, 0.1683, 0.0011], ["N", 0.1719, 0.6719, 0.0119], ["N", 0.3292, 0.9977, 0.0127], ["N", 0.1681, 0.1692, 0.0142], ["N", 0.3362, 0.501, 0.0147], ["N", 0.5062, 0.8338, 0.0144], ["N", 0.4993, 0.3282, 0.0157], ["N", 0.6697, 0.6615, 0.0126], ["N", 0.8364, 0.0016, 0.0135], ["N", 0.6633, 0.1622, 0.0155], ["N", 0.8386, 0.4935, 0.0127], ["N", 0.9999, 0.8346, 0.0112], ["N", 0.0034, 0.3351, 0.0138], ["Ga", 0.1673, 0.6678, 0.0544], ["Ga", 0.3325, 0.9992, 0.0546], ["Ga", 0.1667, 0.167, 0.0555], ["Ga", 0.3336, 0.5002, 0.0557], ["Ga", 0.5012, 0.8337, 0.0553], ["Ga", 0.4998, 0.3325, 0.0563], ["Ga", 0.6674, 0.6663, 0.0547], ["Ga", 0.8337, 0.0002, 0.055], ["Ga", 0.6657, 0.1656, 0.0559], ["Ga", 0.8344, 0.4988, 0.0547], ["Ga", 0.0004, 0.8339, 0.0541], ["Ga", 0.0003, 0.334, 0.0552], ["N", 0.0, 0.5, 0.069], ["N", 0.1667, 0.8333, 0.069], ["N", 0.0, 0.0, 0.069], ["N", 0.1667, 0.3333, 0.069], ["N", 0.3333, 0.6667, 0.069], ["N", 0.3333, 0.1667, 0.069], ["N", 0.5, 0.5, 0.069], ["N", 0.6667, 0.8333, 0.069], ["N", 0.5, 0.0, 0.069], ["N", 0.6667, 0.3333, 0.069], ["N", 0.8333, 0.6667, 0.069], ["N", 0.8333, 0.1667, 0.069], ["Ga", 0.0, 0.5, 0.1106], ["Ga", 0.1667, 0.8333, 0.1106], ["Ga", 0.0, 0.0, 0.1106], ["Ga", 0.1667, 0.3333, 0.1106], ["Ga", 0.3333, 0.6667, 0.1106], ["Ga", 0.3333, 0.1667, 0.1106], ["Ga", 0.5, 0.5, 0.1106], ["Ga", 0.6667, 0.8333, 0.1106], ["Ga", 0.5, 0.0, 0.1106], ["Ga", 0.6667, 0.3333, 0.1106], ["Ga", 0.8333, 0.6667, 0.1106], ["Ga", 0.8333, 0.1667, 0.1106], ["N", 0.1667, 0.6667, 0.1243], ["N", 0.3333, 1.0, 0.1243], ["N", 0.1667, 0.1667, 0.1243], ["N", 0.3333, 0.5, 0.1243], ["N", 0.5, 0.8333, 0.1243], ["N", 0.5, 0.3333, 0.1243], ["N", 0.6667, 0.6667, 0.1243], ["N", 0.8333, 1.0, 0.1243], ["N", 0.6667, 0.1667, 0.1243], ["N", 0.8333, 0.5, 0.1243], ["N", 0.0, 0.8333, 0.1243], ["N", 1.0, 0.3333, 0.1243], ["Ga", 0.1667, 0.6667, 0.166], ["Ga", 0.3333, 1.0, 0.166], ["Ga", 0.1667, 0.1667, 0.166], ["Ga", 0.3333, 0.5, 0.166], ["Ga", 0.5, 0.8333, 0.166], ["Ga", 0.5, 0.3333, 0.166], ["Ga", 0.6667, 0.6667, 0.166], ["Ga", 0.8333, 1.0, 0.166], ["Ga", 0.6667, 0.1667, 0.166], ["Ga", 0.8333, 0.5, 0.166], ["Ga", 0.0, 0.8333, 0.166], ["Ga", 1.0, 0.3333, 0.166], ["N", 0.0, 0.5, 0.1796], ["N", 0.1667, 0.8333, 0.1796], ["N", 0.0, 0.0, 0.1796], ["N", 0.1667, 0.3333, 0.1796], ["N", 0.3333, 0.6667, 0.1796], ["N", 0.3333, 0.1667, 0.1796], ["N", 0.5, 0.5, 0.1796], ["N", 0.6667, 0.8333, 0.1796], ["N", 0.5, 0.0, 0.1796], ["N", 0.6667, 0.3333, 0.1796], ["N", 0.8333, 0.6667, 0.1796], ["N", 0.8333, 0.1667, 0.1796], ["Ga", 0.0, 0.5, 0.2213], ["Ga", 0.1667, 0.8333, 0.2213], ["Ga", 0.0, 0.0, 0.2213], ["Ga", 0.1667, 0.3333, 0.2213], ["Ga", 0.3333, 0.6667, 0.2213], ["Ga", 0.3333, 0.1667, 0.2213], ["Ga", 0.5, 0.5, 0.2213], ["Ga", 0.6667, 0.8333, 0.2213], ["Ga", 0.5, 0.0, 0.2213], ["Ga", 0.6667, 0.3333, 0.2213], ["Ga", 0.8333, 0.6667, 0.2213], ["Ga", 0.8333, 0.1667, 0.2213], ["N", 0.1667, 0.6667, 0.2349], ["N", 0.3333, 1.0, 0.2349], ["N", 0.1667, 0.1667, 0.2349], ["N", 0.3333, 0.5, 0.2349], ["N", 0.5, 0.8333, 0.2349], ["N", 0.5, 0.3333, 0.2349], ["N", 0.6667, 0.6667, 0.2349], ["N", 0.8333, 1.0, 0.2349], ["N", 0.6667, 0.1667, 0.2349], ["N", 0.8333, 0.5, 0.2349], ["N", 0.0, 0.8333, 0.2349], ["N", 1.0, 0.3333, 0.2349], ["H", 0.3333, 1.0, 0.2566], ["H", 0.1667, 0.1667, 0.2566], ["H", 0.3333, 0.5, 0.2566], ["H", 0.5, 0.8333, 0.2566], ["H", 0.6667, 0.6667, 0.2566], ["H", 0.6667, 0.1667, 0.2566], ["H", 0.8333, 0.5, 0.2566], ["H", 0.0, 0.8333, 0.2566], ["H", 1.0, 0.3333, 0.2566], ["O", 0.9691, 0.6079, 0.9067], ["Pr", 0.6586, 0.7002, 0.6715], ["Pr", 0.9834, 0.2416, 0.8697], ["Pr", 0.6829, 0.8423, 0.8496], ["Pr", 0.6265, 0.2087, 0.7382], ["O", 0.2263, 0.6237, 0.6823], ["O", 0.782, 0.7104, 0.7604], ["O", 0.6024, 0.6644, 0.8843], ["O", 0.0744, 0.3454, 0.6968], ["O", 0.2536, 0.1804, 0.7493], ["O", 0.3781, 0.0372, 0.7647], ["Pr", 0.5632, 0.3688, 0.8064], ["O", 0.0975, 0.8932, 0.773], ["O", 0.6258, 0.2926, 0.9633], ["Pr", 0.26, 0.4013, 0.7278], ["Ge", 0.1219, 0.6369, 0.8846], ["Ge", 0.6532, 0.5549, 0.7436], ["O", 0.4955, 0.7619, 0.7382], ["O", 0.4337, 0.711, 0.8401], ["Pr", 0.3795, 0.5126, 0.8658], ["O", 0.4787, 0.071, 0.8613], ["O", 0.8859, 0.7796, 0.8562], ["O", 0.8596, 0.6173, 0.9611], ["O", 0.1283, 0.4917, 0.8699], ["O", 0.3388, 0.7757, 0.7908], ["Ge", 0.2884, 0.1231, 0.7164], ["O", 0.7675, 0.2864, 0.6865], ["O", 0.9413, 0.2586, 0.9144], ["O", 0.8967, 0.8026, 0.9185], ["O", 0.3975, 0.5078, 0.684], ["O", 0.1831, 0.3509, 0.961], ["Pr", 0.2915, 0.8108, 0.7456], ["O", 0.4653, 0.2283, 0.7081], ["Pr", 0.5095, 0.6933, 0.787], ["O", 0.4828, 0.5083, 0.7536], ["O", 0.3369, 0.1309, 0.8129], ["O", 0.7708, 0.4893, 0.8273], ["O", 0.3638, 0.6544, 0.9621], ["O", 0.2124, 0.1955, 0.694], ["O", 0.1435, 0.8321, 0.9549], ["Ge", 0.5076, 0.3182, 0.9421], ["O", 0.4705, 0.9682, 0.9629], ["Pr", 0.3249, 0.8671, 0.6679], ["Ge", 0.18, 0.2021, 0.9446], ["Ge", 0.6052, 0.9192, 0.7199], ["O", 0.6441, 0.3084, 0.6354], ["O", 0.1346, 0.7223, 0.853], ["O", 0.6511, 0.9293, 0.8032], ["Pr", 0.4503, 0.3222, 0.6636], ["O", 0.1495, 0.9355, 0.8899], ["O", 0.6908, 0.8324, 0.9612], ["Pr", 0.8305, 0.3644, 0.9336], ["Pr", 0.3769, 0.9461, 0.9229], ["O", 0.7218, 0.0547, 0.7424], ["O", 0.7427, 0.3109, 0.8849], ["Ge", 0.993, 0.8329, 0.655], ["O", 0.5375, 0.5246, 0.6356], ["O", 0.1085, 0.1326, 0.7937], ["O", 0.2149, 0.9445, 0.711], ["O", 0.6633, 0.668, 0.8169], ["Ge", 0.2339, 0.0671, 0.7804], ["Pr", 0.7216, 0.5267, 0.8733], ["Ge", 0.7783, 0.2874, 0.6498], ["Pr", 0.8922, 0.7075, 0.8073], ["O", 0.7061, 0.5912, 0.7076], ["O", 0.1814, 0.521, 0.7578], ["O", 0.8133, 0.1838, 0.9636], ["O", 0.1839, 0.3716, 0.6398], ["O", 0.8238, 0.1635, 0.637], ["O", 0.9367, 0.4485, 0.6395], ["O", 0.6205, 0.0156, 0.9039], ["Pr", 0.8189, 0.0292, 0.9322], ["O", 0.1429, 0.8422, 0.6359], ["O", 0.4878, 0.9825, 0.6366], ["O", 0.0318, 0.3193, 0.8151], ["O", 0.7479, 0.1053, 0.8494], ["O", 0.6392, 0.1957, 0.7919], ["O", 0.3693, 0.6735, 0.637], ["Pr", 0.9667, 0.8025, 0.7257], ["O", 0.4891, 0.4512, 0.9634], ["O", 0.0064, 0.9943, 0.6364], ["O", 0.2381, 0.6906, 0.9138], ["O", 0.6713, 0.421, 0.7586], ["Ge", 0.0134, 0.5042, 0.7604], ["O", 0.0071, 0.5829, 0.7918], ["Pr", 0.3228, 0.1613, 0.8716], ["O", 0.3239, 0.5075, 0.9152], ["Ge", 0.2818, 0.5277, 0.6607], ["O", 0.0263, 0.0583, 0.9598], ["O", 0.9028, 0.9992, 0.8831], ["O", 0.8324, 0.7115, 0.6369], ["Ge", 0.1734, 0.2847, 0.814], ["O", 0.0114, 0.7209, 0.6809], ["Ge", 0.6475, 0.1337, 0.8757], ["Pr", 0.9855, 0.4992, 0.6922], ["O", 0.4969, 0.3848, 0.8552], ["O", 0.4749, 0.9638, 0.7106], ["O", 0.0618, 0.5093, 0.9572], ["Ge", 0.9847, 0.7272, 0.9366], ["O", 0.32, 0.1546, 0.6358], ["O", 0.8851, 0.3392, 0.7505], ["O", 0.3222, 0.451, 0.8093], ["O", 0.1897, 0.2554, 0.8506], ["Ge", 0.9764, 0.8892, 0.8852], ["Pr", 0.5629, 0.6376, 0.933], ["Pr", 0.4671, 0.9909, 0.8127], ["O", 0.3215, 0.1864, 0.9611], ["Ge", 0.2236, 0.5372, 0.9405], ["O", 0.6878, 0.9091, 0.689], ["Pr", 0.8186, 0.1525, 0.7897], ["Pr", 0.9808, 0.133, 0.6734], ["O", 0.9205, 0.8917, 0.6842], ["Pr", 0.1838, 0.5892, 0.82], ["O", 0.1892, 0.2063, 0.9085], ["O", 0.4473, 0.1856, 0.9152], ["O", 0.6247, 0.46, 0.9196], ["O", 0.0353, 0.6342, 0.7346]]}, "definitions": "The barrier for holes is the channel's valence edge less the insulator's, and that for electrons is the insulator's conduction edge less the channel's. By our own rule, the glass's valence edge passes over one filled level for every 20 anions, which in oxides usually puts it 0.2 to 0.7 eV under the highest, and with nitrogen can put it further. Its conduction edge passes over up to as many empty levels that are spread over fewer than ten atoms.", "run_times": ["r²SCAN and HSE06 on the channel's crystal in our DFT code (4 atoms): 11 s on 16 vCPUs (Intel Xeon).", "melt, quench and vibrations of the glass with PET-MAD, 6 runs (100 atoms): 1,585 to 2,849 s each on 4 vCPUs (AMD EPYC).", "r²SCAN relaxation of the glass in our DFT code, 6 runs (100 atoms): 306 to 564 s each on 16 vCPUs (Intel Xeon).", "levels of the glass in our DFT code, once with HSE06 and twice with dielectric-dependent PBE0, 6 runs (100 atoms): 336 to 656 s each on 16 vCPUs (Intel Xeon).", "melt and quench of the insulator on the channel with PET-MAD, 10 runs (285 atoms): 837 to 1,664 s each on 16 vCPUs (AMD EPYC, Intel Xeon).", "r²SCAN relaxation of the stack in our DFT code, 10 runs (375 atoms): 678 to 1,646 s each on 16 vCPUs (Intel Xeon)."]}